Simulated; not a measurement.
{"material": "amorphous SiO₂/largely crystalline HfO₂ with an oxide layer of 50% Li and 50% Mg", "family": "dipole layers between amorphous silica and largely crystalline hafnia", "design": {"dopant": "Li", "codopant": "Mg", "share": 50}, "added_cations_1e14_per_cm2": {"Li": 3.63, "Mg": 3.63}, "method": "Learned potentials made this structure. NEP89 quenched the two films, and PET-MAD relaxed them, and then, with every mass set to 25 u, melted the middle of the stack at 5000 K, held it at 3200 K for 4.5 ps, cooled it to 1400 K in 9 ps and then to 100 K, and relaxed it. r²SCAN at 500 eV (PAW, Γ point, dipole correction) then relaxed it for up to 12 steps, towards 0.12 eV/Å. Atoms tagged 0 stayed where the potentials put them, and those tagged 2 moved as one body. The undoped stacks' and crystalline oxides' values were calculated beforehand in the DFT code, with the same PAW files. A threshold shift is the vacuum step of a blank, which is the same stack with a layer of HfO₂, less this stack's.", "check_against_measurements": "This method missed its check: for six elements, differences between mean shifts were 0.32 V off, where 0.25 was allowed and predicting no change gives 0.44. That supports a large change's direction, and not its size. The other quantities are unchecked. No measured shift was compared for Li.", "limits": "There is no silicon channel, gate metal or fixed charge, and the layer was put at the interface by hand. The potentials have no explicit long-range electrostatics. PET-MAD's energies favour large dipoles more than r²SCAN's do, so it probably exaggerates differences between layers. The slab's free faces can set its gap. The melt's height is fixed by an assumed volume for each oxide, which the added thickness mostly repeats.", "note": "This is one small glass. Its step scatters from glass to glass by 0.6 to 1.2 V, depending on the layer, so only the mean of many is a prediction. A state's shares are as the DFT code divides it among the atoms, and another division would give other shares.", "zero_of_the_shifts": "The blank only adds HfO₂ to HfO₂, which should shift nothing, yet its vacuum step lies 0.26 ± 0.05 V from that of the stack with no layer, for an unknown cause. So the zero of these shifts is unsure by about that much, and those from the blank were mostly more negative than the measured ones.", "threshold_shift_of_all_cells_V": {"mean": -0.678, "standard_error": 0.085, "cells": 128, "mean_from_the_stack_with_no_layer": -0.414}, "r2SCAN": {"vacuum_step_hafnia_less_silica_eV": -2.331, "slab_gap_eV": 2.229, "highest_filled_state_shares": {"O": 0.94, "Si": 0.04, "Hf": 0.0, "Mg": 0.0, "Li": 0.02}, "lowest_empty_state_shares": {"O": 0.39, "Si": 0.0, "Hf": 0.6, "Mg": 0.0, "Li": 0.0}, "threshold_shift_V": 0.473, "largest_force_left_eV_per_angstrom": 0.092, "dopants": {"Li": {"effective_coordination_number": 2.33, "oxygen_bond_angstrom": 1.923, "share_of_its_oxygens_on_Si": 0.55, "share_of_its_oxygens_on_Hf": 0.55}, "Mg": {"effective_coordination_number": 4.2, "oxygen_bond_angstrom": 2.05, "share_of_its_oxygens_on_Si": 0.62, "share_of_its_oxygens_on_Hf": 0.62}}, "Si_O_Si_bridges": 41, "oxygens_on_one_Si": 14, "O_O_bonds": 0}, "structure_from_the_learned_potentials": {"cell_angstrom": [10.5, 10.5, 28.0], "elements": "O O Si O Si O O O O O Si Si O O O O O O O Si O O Si O O O O O Si O O O O Si O Si O Si O O Si O O O Si O O O Si O Si Si Si Si Si O O O O O O O O O Si Si Si Si O Si O Si Hf O O O Hf Hf O O O O O O Hf Hf O O O O O O O O O O O O O O O Hf Hf O O Hf Hf O O Hf Hf O O O Hf O O Hf Hf Hf O Hf O O O O O Hf O O Hf Hf O Hf O O O O Hf Hf O O Hf Hf Mg Mg Li O O O Li O O Mg Li Mg Li O", "tags": "00010011011110000011101100110101000001010110010010111111110011111000000011221221212122212111122122222211211112222122112211212112221121111212111211111111111111", "positions_angstrom": [[3.497, 2.172, 6.354], [4.709, 10.22, 8.681], [0.591, 2.062, 8.716], [7.404, 2.538, 9.511], [2.102, 1.363, 6.364], [1.678, 7.81, 5.256], [0.697, 2.163, 10.313], [2.949, 3.261, 10.859], [9.574, 1.588, 8.372], [6.906, 9.528, 11.82], [6.066, 3.404, 9.284], [7.874, 4.329, 13.875], [5.458, 3.841, 10.701], [1.025, 2.388, 5.698], [9.637, 4.157, 6.447], [4.038, 8.484, 5.908], [7.383, 0.137, 8.323], [5.687, 0.768, 6.514], [4.81, 8.158, 10.883], [4.014, 4.442, 11.189], [9.662, 6.066, 10.462], [10.448, 8.305, 8.989], [5.385, 9.085, 12.099], [7.819, 2.8, 14.383], [1.365, 6.654, 7.637], [8.922, 6.267, 8.067], [8.225, 8.201, 10.057], [2.331, 7.887, 9.936], [2.509, 8.99, 6.014], [0.46, 5.752, 12.708], [2.26, 10.498, 5.489], [5.456, 0.207, 16.861], [4.19, 7.248, 8.285], [8.236, 1.189, 9.191], [9.948, 6.637, 5.721], [6.011, 10.142, 7.655], [7.526, 5.428, 6.027], [3.876, 7.319, 9.868], [5.747, 3.474, 6.429], [7.837, 0.297, 15.514], [4.978, 2.168, 6.968], [8.586, 4.404, 12.399], [0.927, 8.338, 18.399], [4.911, 2.234, 8.611], [9.001, 5.64, 6.576], [7.095, 8.547, 16.974], [5.216, 6.1, 6.389], [1.629, 1.094, 7.912], [1.797, 2.295, 11.498], [0.963, 3.523, 8.076], [8.121, 9.301, 15.999], [9.288, 7.19, 9.346], [9.342, 8.102, 13.533], [3.04, 10.476, 12.845], [9.524, 5.697, 12.029], [3.764, 5.778, 10.333], [6.43, 5.062, 14.037], [2.367, 0.747, 11.561], [6.573, 4.87, 8.482], [2.074, 9.091, 7.567], [0.219, 7.837, 14.308], [8.138, 8.326, 14.662], [8.7, 0.382, 10.521], [9.454, 9.207, 12.339], [8.344, 9.433, 11.125], [6.244, 4.941, 6.875], [4.938, 7.596, 6.916], [1.471, 7.997, 8.562], [6.199, 8.6, 7.189], [1.042, 6.544, 6.038], [1.518, 5.007, 5.754], [0.704, 3.779, 6.473], [9.934, 3.244, 18.804], [4.726, 5.286, 19.147], [6.386, 6.504, 20.929], [9.886, 3.981, 20.739], [6.313, 4.08, 18.528], [8.136, 5.389, 21.221], [8.131, 9.268, 22.675], [9.567, 3.784, 16.916], [6.386, 3.98, 20.737], [6.739, 5.82, 17.342], [2.885, 6.504, 20.93], [4.627, 0.012, 12.353], [4.635, 5.39, 21.221], [1.134, 0.141, 21.207], [8.139, 6.829, 22.741], [4.646, 8.149, 18.393], [9.884, 1.261, 20.921], [4.754, 2.735, 18.718], [9.653, 1.439, 17.973], [6.949, 2.709, 17.162], [4.718, 4.347, 16.804], [4.633, 9.269, 22.679], [4.635, 6.828, 22.744], [4.78, 2.672, 14.804], [6.382, 9.232, 20.725], [4.633, 4.015, 22.69], [9.885, 6.506, 20.919], [4.633, 1.573, 22.735], [9.886, 9.235, 20.723], [6.386, 7.979, 22.311], [4.678, 6.465, 17.335], [9.618, 9.323, 16.679], [2.885, 9.23, 20.725], [8.762, 1.986, 16.045], [1.871, 2.409, 14.889], [0.075, 1.85, 15.321], [8.024, 10.225, 19.086], [1.134, 5.389, 21.22], [9.886, 7.977, 22.306], [1.136, 4.015, 22.692], [1.134, 1.573, 22.738], [4.016, 4.814, 12.731], [2.885, 7.978, 22.312], [2.884, 1.256, 20.919], [2.694, 8.867, 16.471], [4.884, 2.056, 16.752], [9.885, 2.722, 22.319], [6.385, 2.722, 22.317], [2.665, 8.939, 13.129], [2.792, 9.284, 18.461], [8.134, 4.015, 22.693], [4.594, 6.667, 15.326], [2.883, 3.98, 20.736], [1.086, 4.32, 18.884], [2.8, 2.472, 16.912], [4.633, 0.14, 21.205], [1.13, 6.828, 22.741], [6.384, 1.256, 20.923], [10.016, 9.909, 18.606], [3.09, 3.996, 18.366], [8.134, 1.573, 22.739], [6.096, 9.646, 18.438], [1.299, 0.219, 19.095], [8.352, 4.654, 18.957], [10.432, 6.455, 16.638], [1.134, 9.268, 22.677], [4.312, 4.639, 14.664], [8.135, 0.143, 21.206], [2.802, 5.88, 17.63], [2.265, 4.466, 14.955], [8.726, 5.559, 16.874], [2.885, 2.722, 22.315], [0.544, 5.634, 14.674], [6.528, 7.013, 14.192], [6.219, 1.716, 13.91], [4.394, 0.011, 19.152], [2.839, 0.78, 14.233], [5.35, 8.325, 13.511], [1.111, 6.369, 18.098], [8.576, 6.879, 12.756], [1.347, 2.744, 12.946], [3.735, 8.455, 14.764], [3.706, 0.802, 9.579], [0.761, 8.252, 16.255], [1.494, 7.605, 12.497], [8.844, 5.223, 14.888]]}, "structure_after_r2SCAN": {"cell_angstrom": [10.5, 10.5, 28.0], "elements": "O O Si O Si O O O O O Si Si O O O O O O O Si O O Si O O O O O Si O O O O Si O Si O Si O O Si O O O Si O O O Si O Si Si Si Si Si O O O O O O O O O Si Si Si Si O Si O Si Hf O O O Hf Hf O O O O O O Hf Hf O O O O O O O O O O O O O O O Hf Hf O O Hf Hf O O Hf Hf O O O Hf O O Hf Hf Hf O Hf O O O O O Hf O O Hf Hf O Hf O O O O Hf Hf O O Hf Hf Mg Mg Li O O O Li O O Mg Li Mg Li O", "tags": "00010011011110000011101100110101000001010110010010111111110011111000000011221221212122212111122122222211211112222122112211212112221121111212111211111111111111", "positions_angstrom": [[3.497, 2.172, 6.354], [4.709, 10.22, 8.681], [0.591, 2.062, 8.716], [7.406, 2.536, 9.524], [2.102, 1.363, 6.364], [1.678, 7.81, 5.256], [0.678, 2.146, 10.311], [3.019, 3.055, 10.854], [9.574, 1.588, 8.372], [6.87, 9.482, 11.763], [6.07, 3.399, 9.271], [7.872, 4.103, 13.695], [5.466, 3.831, 10.695], [1.025, 2.388, 5.698], [9.637, 4.157, 6.447], [4.038, 8.484, 5.908], [7.383, 0.137, 8.323], [5.687, 0.768, 6.514], [4.838, 7.948, 10.871], [3.975, 4.347, 11.122], [9.743, 6.014, 10.391], [10.448, 8.305, 8.989], [5.38, 8.95, 12.037], [7.815, 2.562, 14.188], [1.365, 6.654, 7.637], [8.922, 6.267, 8.067], [8.218, 8.146, 10.046], [2.324, 7.831, 9.94], [2.509, 8.99, 6.014], [0.494, 5.525, 12.607], [2.26, 10.498, 5.489], [5.425, -0.058, 16.714], [4.19, 7.248, 8.285], [8.236, 1.189, 9.191], [9.948, 6.637, 5.721], [6.011, 10.142, 7.655], [7.526, 5.428, 6.027], [3.841, 7.201, 9.845], [5.747, 3.474, 6.429], [7.842, 0.032, 15.424], [4.978, 2.168, 6.968], [8.612, 4.222, 12.235], [0.931, 8.066, 18.251], [4.911, 2.234, 8.611], [9.001, 5.64, 6.576], [7.058, 8.275, 16.846], [5.216, 6.1, 6.389], [1.629, 1.094, 7.912], [1.801, 2.148, 11.465], [0.963, 3.523, 8.076], [8.1, 9.03, 15.888], [9.309, 7.173, 9.335], [9.34, 7.92, 13.428], [2.981, 10.26, 12.742], [9.562, 5.524, 11.915], [3.645, 5.634, 10.21], [6.424, 4.828, 13.847], [2.287, 0.574, 11.498], [6.573, 4.87, 8.482], [2.074, 9.091, 7.567], [0.221, 7.634, 14.184], [8.125, 8.065, 14.558], [8.683, 0.356, 10.523], [9.407, 9.103, 12.315], [8.323, 9.39, 11.094], [6.244, 4.941, 6.875], [4.938, 7.596, 6.916], [1.471, 7.997, 8.562], [6.199, 8.6, 7.189], [1.042, 6.544, 6.038], [1.518, 5.007, 5.754], [0.704, 3.779, 6.473], [9.965, 2.971, 18.634], [4.754, 4.996, 19.007], [6.393, 6.157, 20.786], [9.893, 3.634, 20.596], [6.33, 3.79, 18.376], [8.143, 5.041, 21.078], [8.138, 8.92, 22.532], [9.582, 3.518, 16.763], [6.393, 3.632, 20.594], [6.764, 5.542, 17.204], [2.892, 6.156, 20.788], [4.565, -0.149, 12.254], [4.642, 5.042, 21.078], [1.141, -0.206, 21.064], [8.146, 6.482, 22.598], [4.645, 7.886, 18.248], [9.892, 0.913, 20.778], [4.777, 2.457, 18.534], [9.629, 1.17, 17.829], [6.949, 2.455, 16.97], [4.736, 4.09, 16.656], [4.64, 8.921, 22.536], [4.642, 6.481, 22.601], [4.75, 2.446, 14.613], [6.39, 8.884, 20.582], [4.64, 3.668, 22.547], [9.892, 6.159, 20.776], [4.64, 1.226, 22.593], [9.893, 8.887, 20.58], [6.393, 7.631, 22.169], [4.728, 6.204, 17.202], [9.591, 9.022, 16.575], [2.892, 8.882, 20.582], [8.735, 1.747, 15.861], [1.86, 2.16, 14.812], [0.069, 1.564, 15.208], [8.025, 9.926, 18.95], [1.141, 5.042, 21.077], [9.893, 7.629, 22.163], [1.143, 3.668, 22.549], [1.142, 1.225, 22.595], [3.923, 4.786, 12.647], [2.892, 7.63, 22.169], [2.891, 0.908, 20.777], [2.681, 8.63, 16.328], [4.902, 1.804, 16.56], [9.892, 2.375, 22.176], [6.392, 2.374, 22.174], [2.66, 8.709, 13.001], [2.789, 9.005, 18.316], [8.141, 3.667, 22.55], [4.615, 6.437, 15.2], [2.89, 3.632, 20.593], [1.102, 4.083, 18.762], [2.809, 2.215, 16.782], [4.64, -0.208, 21.062], [1.137, 6.48, 22.598], [6.392, 0.909, 20.78], [10.009, 9.648, 18.461], [3.11, 3.736, 18.207], [8.142, 1.225, 22.597], [6.086, 9.39, 18.289], [1.304, -0.062, 18.952], [8.369, 4.36, 18.817], [10.45, 6.185, 16.487], [1.141, 8.92, 22.535], [4.292, 4.42, 14.539], [8.142, -0.205, 21.063], [2.844, 5.632, 17.499], [2.27, 4.229, 14.89], [8.743, 5.294, 16.723], [2.892, 2.374, 22.172], [0.566, 5.387, 14.555], [6.494, 6.785, 14.05], [6.151, 1.544, 13.604], [4.387, -0.273, 19.019], [2.792, 0.529, 14.152], [5.381, 8.206, 13.463], [1.138, 6.108, 17.946], [8.611, 6.692, 12.639], [1.35, 2.598, 12.908], [3.736, 8.252, 14.649], [3.771, 0.815, 9.618], [0.757, 8.003, 16.116], [1.519, 7.349, 12.354], [8.825, 4.964, 14.752]]}, "run_times": ["melt and quench of 2 cells with the learned potential PET-MAD, 64 runs (158 atoms): 2,810 to 4,881 s each on 4 vCPUs (AMD EPYC, Intel Xeon).", "r²SCAN relaxation, 128 runs (158 atoms): 86 to 916 s each on 16 vCPUs (AMD EPYC, Intel Xeon).", "HSE06 single point, 4 runs (158 atoms): 367 to 1,049 s each on 16 vCPUs (AMD EPYC, Intel Xeon)."]}